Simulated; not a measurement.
{"formula": "Gd2TiO5", "space_group": "Pnma", "property": "effective masses", "method": {"name": "r²SCAN without spin–orbit coupling or phonons, as the bare bands' conductivity masses, averaged over each edge's carriers at 300 K", "program": "The DFT code and BoltzTraP2 26.3.1", "known_error": "We have no test on magnets, whose masses depend strongly on the functional."}, "notes": ["A carrier's mass is the harmonic mean over directions.", "The distance to the next band is the least at one k-point, among the states within 0.1 eV of the edge.", "Spin–orbit coupling on its heavy atoms can change the masses markedly.", "The moments are held in their order, which a real crystal may have lost at 300 K. Another order, even of nearly the same energy, can halve or double a heavy mass.", "Values are capped at 50 mₑ. A heavier mass is only rough, and the interpolation's noise can make it far too light.", "Coordinates of k are in the reciprocal axes of the conventional cell.", "The remaining notes are on the crystal's structure and ground state.", "In a wide-gap oxide of Ti, V, Nb, Ta, Mo or W, the gap in r²SCAN is typically 0 to 15% below the measured edge of absorption, by our tests.", "r²SCAN can choose the wrong magnetic order, or give one to a crystal that really has none."], "caution": "The crystal's structure or ground state is in some doubt; see the notes after the results.", "values": {"electron_mass_mₑ": 2.6, "electron_masses_by_direction_mₑ": {"along b": 1.5, "along c": 2.0, "along a": "over 50"}, "electron_density_of_states_mass_mₑ": 4.6, "effective_density_of_conduction_states_at_300_K_per_cm3": 2.5e+20, "conduction_bottom_at": "Γ", "distance_to_the_next_conduction_band_of_its_spin_eV": 0.01, "hole_mass_mₑ": 2.7, "hole_masses_by_direction_mₑ": {"along b": 1.7, "along c": 2.0, "along a": "over 50"}, "hole_density_of_states_mass_mₑ": 5.9, "effective_density_of_valence_states_at_300_K_per_cm3": 3.6e+20, "valence_top_at": "near k = (0.5, 0.37, 0.02)", "distance_to_the_next_valence_band_of_its_spin_eV": 0.01}, "structure": {"cell": {"a": 10.485, "b": 3.744, "c": 11.337}, "sites": [["Gd", "4c", 0.1118, 0.25, 0.2222], ["Gd", "4c", 0.1368, 0.25, 0.5562], ["Ti", "4c", 0.1769, 0.25, 0.8792], ["O", "4c", 0.0121, 0.25, 0.8448], ["O", "4c", 0.224, 0.25, 0.0405], ["O", "4c", 0.26, 0.25, 0.73], ["O", "4c", 0.2653, 0.25, 0.3819], ["O", "4c", 0.4932, 0.25, 0.1046]], "relaxed_in": "r²SCAN", "starting_structure": "a calculated one from the Materials Project"}, "ground_state": {"method": "r²SCAN", "program": "dft", "energy_above_hull_meV_per_atom": 0, "magnetic_order": "antiferromagnetic", "kind_of_order_is_decided_in_this_method": false}, "notes_on_the_results": {"notes": ["Electrons, whose edge lies at Γ: 1.53 mₑ along b, 1.98 along c and over 2200 along a, with a harmonic mean of 2.59. Their density-of-states mass, with all bands and valleys, is 4.64 mₑ. At the edge's own wavevector, the next band of its spin lies 0.02 eV higher. Among the states within 0.1 eV of the edge, that vertical distance falls to about 0.01 eV.", "Holes, whose edge lies at a point near k = (0.5, 0.37, 0.02): 1.67 mₑ along b, 2.02 along c and 140 along a, with a harmonic mean of 2.73. Their density-of-states mass, with all bands and valleys, is 5.91 mₑ. At the edge's own wavevector, the next band of its spin lies 0.04 eV lower. Among the states within 0.1 eV of the edge, that vertical distance falls to about 0.01 eV.", "The remaining notes are on the crystal's structure and ground state.", "Learned potentials relaxed some other structures of this formula and put them higher, and DFT didn't calculate them, so one may still be lower.", "The magnetic order is undecided, since the lowest states are too close to rank with confidence.", "The gap depends on the order: in r²SCAN and on the same k-points, another state, with a net moment of 3.5 μB per formula unit, has a gap that is 0.05 eV narrower."]}, "run_times": {"this_property": ["r²SCAN single point with band energies, 10 runs (32 atoms, 90 k-points, spin-polarised): from 2.2 min (bands at 2 k-points) to 11 min (bands at 160 k-points) on 16 vCPUs, summing to 70 min.", "BoltzTraP2, band interpolation and Boltzmann transport (32 atoms, 24 bands, 462 irreducible k-points): 19 s on 4 vCPUs (Intel Xeon).", "Together these used 19 vCPU-hours."]}}